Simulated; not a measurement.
{"formula": "ThIrSi3", "space_group": "I4mm", "property": "phonon-limited electrical resistivity", "method": {"name": "Harmonic phonons and their coupling to the electrons by linear response in r²SCAN, without spin–orbit coupling, and then the Boltzmann equation, whose result our own script scales to the converged plasma energy", "program": "dft", "known_error": "In our tests it gave 0.35 to 1.6 times the measured resistivities of 37 compounds, and typically 0.85 times."}, "notes": ["The mesh of phonons stands for a supercell 12 Å wide. The electrons' smearing of 0.4 eV, with which the phonons were calculated, can hide a weak charge-density wave. For the sums over the Fermi surface, the phonons and their coupling were interpolated onto a much denser mesh.", "The resistivity that is given without an axis is the inverse of the conductivity's mean over directions, the mean free path is a mean too, and the plasma energy a root mean square.", "Spin–orbit coupling is left out, which may matter with Th and Ir.", "In our tests on 20 superconductors, λ in r²SCAN was typically 1.5 times the value inferred from experiment."], "caution": "Some of these results are doubtful; see the notes after them.", "values": {"resistivity_300K_microohm_cm": 41, "resistivity_by_axis_300K_microohm_cm": {"a": 34, "c": 68}, "resistivity_rise_300K_percent_per_K": 0.38, "resistivity_77K_microohm_cm": 5.9, "resistivity_of_8nm_wire_along_best_of_three_axes_300K_microohm_cm": 48, "current_weighted_mean_free_path_300K_nm": 5.6, "drude_lifetime_300K_fs": 8.4, "electronic_thermal_conductivity_by_wiedemann_franz_300K_W_per_m_K": 18, "plasma_energy_eV": 3.8, "plasma_energy_by_axis_eV": {"a": 4.2, "c": 2.8}, "root_mean_square_fermi_speed_1e6_m_per_s": 0.52, "states_of_both_spins_at_fermi_level_per_eV_per_atom": 0.35, "electron_phonon_coupling_lambda": 0.53, "transport_electron_phonon_coupling": 0.52, "phonon_energy_below_which_half_of_the_transport_coupling_lies_meV": 17, "phonon_energy_below_which_half_of_the_resistivity_at_77K_lies_meV": 11}, "structure": {"cell": {"a": 4.269, "c": 9.719}, "sites": [["Th", "2a", 0, 0, 0], ["Ir", "2a", 0, 0, 0.3429], ["Si", "2a", 0, 0, 0.5875], ["Si", "4b", 0, 0.5, 0.234]], "relaxed_in": "r²SCAN", "starting_structure": "a calculated one from the Materials Project"}, "ground_state": {"method": "r²SCAN", "program": "dft", "energy_above_hull_meV_per_atom": 0, "magnetic_order": "none"}, "notes_on_the_results": {"notes": ["In μΩ cm, the resistivity is 1207 times the transport coupling, λ_tr, over the square of the plasma energy in eV, times 0.93 for how fully 300 K excites the phonons, and times 0.99 for the rest: the current favours the states that scatter least, and the bands change within kT of the Fermi level. The rise with temperature and the value at 77 K are by Ziman's formula, which at 77 K lay 10 to 80% above the full Boltzmann equation in our tests.", "The wire is a square one along a, the best of three directions at right angles, whose walls scatter every electron diffusely. Wires in other directions may differ: in our two tests on cubic metals, they gave up to 7% more in NiAl, and about twice as much in ReO₃.", "The mean free path isn't scaled to the converged plasma energy, and its convergence with the mesh for the Fermi surface wasn't checked. With an eighth of the points on the mesh for the Fermi surface, the resistivity comes out within 1%, and the wire's differs by under 1%. The full mesh's density of states is within 3% of the converged one. The phonons' own mesh wasn't refined. At q = (0.5, 0, 0.5) in the reciprocal axes of the cell that is given, where a distortion would double the primitive cell, the phonons are merely interpolated, so an instability there could be missed."]}, "run_times": {"this_property": ["r²SCAN single point, 2 runs (5 atoms): 3 s (128 k-points) and 6 s (972 k-points) on 4 vCPUs (AMD EPYC).", "r²SCAN relaxation, 2 runs (5 atoms, 5 steps): 20 s (432 k-points) and 26 s (972 k-points) on 4 vCPUs (Intel Xeon).", "r²SCAN DFPT electron–phonon coupling with its ground state, Boltzmann resistivity and Eliashberg equations (5 atoms, 432 k-points, 16-point q-mesh, 8,192-point fine k- and q-mesh): 22 min on 16 vCPUs (AMD EPYC).", "Together these used 5.9 vCPU-hours."]}}